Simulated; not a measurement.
{"formula": "K3(CO3)F", "space_group": "R-3c", "property": "point defect", "of": {"defect": "Ho on K's site"}, "method": {"name": "r²SCAN supercell at one k-point, searched from several starting structures in PBEsol, corrected for its size, and set against HSE06's band edges, with the 4f electrons of Ho held in the core, as many as Ho³⁺ has", "program": "VASP 6.6.1, with our DFT code for the band edges and the permittivity, and pydefect 0.10.1 for the correction", "known_error": "This sort of defect wasn't checked systematically, but donors' levels deeper than 0.1 eV were 0.4 eV from measured ones on average, and anion vacancies' 0.6 eV; any level at which the 4f shell of Ho gains or loses an electron is missing, and so is any charge that needs one; formation energies were 0.5 eV off for Schottky and Frenkel pairs, nearly all in halides, and a like calculation of neutral oxygen vacancies was 0.8 eV off."}, "notes": ["Charges from +2 to 0 were calculated, in a supercell of 64 atoms whose images lie 10.1 Å apart. There, at one mean-value k-point, away from Γ, VASP relaxed eleven defect structures with PBEsol, and then, with r²SCAN, the best at each charge that the defect held. A relaxation stops, often at its first step in the second functional, once it is predicted to gain under 4 meV more in the first or 8 meV in the second, and that gain is counted. One that runs out of steps may have up to 50 meV left. The size correction (after Kumagai and Oba) uses a static permittivity of 6.0 to 6.6 by axis.", "The remaining notes are on the crystal's structure and ground state.", "The gap in r²SCAN is typically 20 to 30% too narrow, by our tests."], "caution": "Some of these results are doubtful; see the notes after them.", "structure": {"cell": {"a": 7.421, "c": 16.106}, "sites": [["K", "18e", 0.4305, 0, 0.25], ["C", "6a", 0, 0, 0.25], ["O", "18e", 0.8254, 0, 0.25], ["F", "6b", 0, 0, 0]], "relaxed_in": "r²SCAN", "starting_structure": "a measured one from the Crystallography Open Database"}, "values": {"host_band_gap_eV": 5.87, "stable_charges": null, "transition_levels": [{"charges": "+2/+1", "above_valence_band_eV": null, "below_conduction_band_eV": null}, {"charges": "+1/0", "above_valence_band_eV": null, "below_conduction_band_eV": null}], "formation_energy_with_fermi_level_at_valence_band_top_eV": {"+2": -3.83, "+1": null, "0": 4.43}, "formation_energy_with_fermi_level_in_mid_gap_eV": null, "growth_for_these_energies": {"favours_the_defect": "most", "chemical_potentials_from_elements_at_0_K_eV": {"Ho": -4.81, "K": -0.69}, "in_equilibrium_with": ["elemental C", "solid K₂CO₃ from the Materials Project", "solid Ho₂O₃ from the Materials Project"]}, "unpaired_electrons_outside_4f_shells": {"+2": 0, "+1": 1, "0": 0}}, "ground_state": {"method": "r²SCAN", "program": "our DFT code", "energy_above_hull_meV_per_atom": 3, "magnetic_order": "none"}, "notes_on_the_results": {"notes": ["Aligned by the mean electrostatic potential, HSE06's valence-band top lies 0.89 eV below r²SCAN's, and its conduction-band bottom 0.30 eV above r²SCAN's, whose gap is 4.68 eV with the supercell's settings. Unless it is said below, a deep level stays put while those edges move, so its depth changes by that edge's shift.", "The charges' crossing (+2/0) lies 4.13 eV above the valence-band top.", "At a charge of +2, it has 2 F at 2.22 Å and 5 O at 2.23 to 2.44 Å, where K had 2 F at 2.58 Å and 5 O at 2.78 to 2.93 Å, and 2 O atoms have moved 0.7 Å towards the defect's site. At a charge of 0, it has 4 O at 2.02 to 2.39 Å and 2 F at 2.33 to 2.47 Å, where K had 2 F at 2.58 Å and 5 O at 2.78 to 2.93 Å (of which 1 O is now 4.03 Å away), and lies 0.9 Å off the site, and one K atom has moved 0.9 Å towards the defect's site. At a charge of +1 the defect has the localised electron. 36% of its orbital is on one C, with 51% in all on three O nearby. The C's 3 bonds to O, of 1.27 to 1.31 Å, lengthen by between 0.06 and 0.11 Å. The C moves 0.34 Å out of the plane of those three.", "These energies put the crystal 3 meV per atom above its competing phases of other formulas, which is within the functional's error, so it is taken as level with them, which narrows the chemical potentials' range or fixes them.", "The following capture's numbers are only for information, and aren't settled, since the energy of one of its two charges isn't. At a charge of +1 the defect can capture a hole from the valence-band top, which frees 2.96 eV. The atoms then move, by 7.8 amu^½ Å in mass-weighted distance, and give 2.87 eV to phonons, so the emission peaks at 0.09 eV. Of that relaxation, 0.55 eV is the correction for the cell's size, mostly for the ions' polarisation beyond it. The motion and its forces are only those within the cell. By the forces that set off that motion, the phonons' mean energy is 93 meV, and so the Huang–Rhys factor is 31. That makes the band 1.22 eV wide at half its height in the cold, and 1.25 eV at 300 K. The two states' parabolas cross 0.00 eV up, which is the classical barrier to capture without light. Any error in HSE06's gap passes into these energies.", "The 4f electrons of Ho are held in the core, so any band edge, level or trapping that they would bring is left out. No run was made at a negative charge, since the search stops where PBEsol shows no level of the defect's own for more electrons, so such a state isn't ruled out.", "At a charge of +1 the electron is loosely trapped. In our tests such ones came out up to 1.1 eV deeper than in HSE06, so that charge's energy and levels aren't settled. That charge may be the lowest in mid-gap, so the energy there isn't settled.", "These numbers aren't settled, and are only for information. The charges that came out stable are +2, +1 and 0. With the Fermi level at the valence-band top, the formation energy came out at −0.87 eV at a charge of +1. A localised carrier's energy is from an orbital of the distorted cell without it, and moves with its band edge from r²SCAN to HSE06. Counted from the valence-band top, the runs put the level (+2/+1) at 2.96 eV and the level (+1/0) at 5.30 eV. In mid-gap the formation energy came out at 2.04 eV.", "F₂ and O₂ are taken as no richer than at 1000 K and 1 bar, and all else is at 0 K. With the Fermi level less than 1.92 eV above the valence-band top its energy is below zero, so it would form until it had pushed the Fermi level back.", "Only the nearest neighbours are listed, so longer bonds may be left out. HSE06 often makes so wide a gap too narrow, by a few tenths of an eV or, in the widest, by over 2 eV, so levels may lie further from one edge or both than is given, and one just inside the true gap may be missed. The edges' error also passes into the formation energies of charged states, and of those with a shallow or localised carrier."]}, "run_times": {"this_property": ["Our DFT code, r²SCAN single point (16 atoms, 50 k-points): 9 s on 4 vCPUs (AMD EPYC).", "Our DFT code, HSE06 single point (16 atoms, 3×3×3 k-mesh): 16 s on 16 vCPUs (AMD EPYC).", "Our DFT code, r²SCAN single point with band energies (16 atoms, 80 k-points, bands at 4 k-points): 12 s on 4 vCPUs (AMD EPYC).", "Our DFT code, r²SCAN DFPT Γ-point phonons, permittivity and Born charges with their ground state (16 atoms, 50 k-points, further k-points of its own for the field's response): 29 s on 16 vCPUs (AMD EPYC).", "pydefect, finite-size charge corrections, 12 runs: 2 to 9 s each on 4 vCPUs, summing to 34 s.", "Its runs, timed or not, include those on the perfect crystal, and any on an element, but not those behind its hull of competing phases."]}}